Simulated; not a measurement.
{"formula": "LaWBO6", "space_group": "P2_1", "property": "orbital make-up of the electronic states", "method": {"name": "r²SCAN, with Löwdin's projections of the states", "program": "our DFT code", "known_error": "In our tests on 61 crystals, our DFT code and VASP agreed within 0.05 eV on a centre and 1 point on a share nine times in ten, but another choice of orbitals often changes a share by 10 to 60% of itself, and typically moves a centre by 0.1 eV, or by 0.3 for an early metal's d and 0.7 for a metal's p."}, "notes": ["Our DFT code projects the states on free atoms' orbitals, made orthogonal by Löwdin's method, and our own script averages over energy, so counts and shares are approximate.", "A shell's centre is the mean energy of the middle 80% of its filled states, over all its element's atoms, and its marks are the means around their 10% and 90% points. Its count includes its share of the bonds, so a formally empty shell has one too.", "What a shell has below the lowest energy that is counted, as in the 2s bands of N, O and F, is left out, so its count can be short.", "Energies are from the valence-band top, and states are counted down to −12 eV. A shell may have gaps between its marks, so its centre is a mean and needn't be a level. Weight in a distant band can pull a mark far out, and the centre too.", "The shares of the highest filled and the lowest empty state are means over any states that are degenerate with them. Those within 0.3 eV can differ, since a flatter band nearby can outweigh that state.", "The rest of the states lies in shells that aren't named, such as most elements' outer s, or in no orbital, as between the atoms. Most metals' empty p shells aren't projected on, so their neighbours' counts and shares take in part of that weight.", "The d shell of La is wide enough to take in part of the neighbours' states, so its weight in the filled states can be too high.", "The f shell of La is empty in the free atom, so its count is mixed in from other states, and its weight in the filled states depends much on the projection.", "r²SCAN puts the empty f levels of La too low, so their share of the lowest empty states can be too high.", "These states are calculated without spin–orbit coupling, which would split W 5d.", "The remaining notes are on the crystal's structure and ground state.", "In a wide-gap oxide of Ti, V, Nb, Ta, Mo or W, the gap in r²SCAN is typically 0 to 15% below the measured edge of absorption, by our tests."], "values": {"filled_shells": {"La 5d": {"electrons_per_atom": 1.0, "centre_eV": -2.79, "lower_mark_eV": -4.7, "upper_mark_eV": -1.0}, "La 4f": {"electrons_per_atom": 0.2, "centre_eV": -1.78, "lower_mark_eV": -3.9, "upper_mark_eV": -0.5}, "W 5d": {"electrons_per_atom": 3.1, "centre_eV": -3.61, "lower_mark_eV": -4.6, "upper_mark_eV": -2.4}, "B 2p": {"electrons_per_atom": 1.1, "centre_eV": -5.14, "lower_mark_eV": -8.0, "upper_mark_eV": -2.3}, "O 2p": {"electrons_per_atom": 4.8, "centre_eV": -2.22, "lower_mark_eV": -5.1, "upper_mark_eV": -0.5}}, "shares_within_0.3_eV_of_the_valence_band_top_percent": {"O 2p": 97, "La 5d": 1, "La 4f": 1, "the rest": 1}, "shares_within_0.3_eV_of_the_conduction_band_bottom_percent": {"W 5d": 58, "O 2p": 26, "La 5d": 7, "La 4f": 6, "B 2p": 1, "the rest": 3}, "shares_of_the_highest_filled_state_percent": {"O 2p": 98, "La 4f": 1, "the rest": 1}, "shares_of_the_lowest_empty_state_percent": {"W 5d": 61, "O 2p": 25, "La 5d": 9, "La 4f": 3, "B 2p": 1, "the rest": 2}}, "structure": {"cell": {"a": 6.033, "b": 4.103, "c": 9.465, "beta": 99.82}, "sites": [["La", "2a", 0.1425, 0, 0.1981], ["W", "2a", 0.2878, 0.9366, 0.6449], ["B", "2a", 0.3838, 0.4169, 0.0015], ["O", "2a", 0.0596, 0.0123, 0.7455], ["O", "2a", 0.1756, 0.5175, 0.0043], ["O", "2a", 0.2322, 0.0145, 0.4586], ["O", "2a", 0.2812, 0.5054, 0.6591], ["O", "2a", 0.4273, 0.5183, 0.2691], ["O", "2a", 0.436, 0.0917, 0.0331]], "relaxed_in": "r²SCAN", "starting_structure": "a calculated one from the Materials Project"}, "ground_state": {"method": "r²SCAN", "program": "our DFT code", "energy_above_hull_meV_per_atom": 3, "magnetic_order": "none"}, "run_times": {"this_property": ["Our DFT code, r²SCAN single point with density of states (18 atoms, 90 k-points, 840-point k-mesh for the density of states): 57 s on 16 vCPUs (AMD EPYC)."]}}